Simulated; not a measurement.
{"material": "amorphous Ge₃₀Nb₂₆Ta₂₄Hf₂₀ oxide", "nominal_atomic_percent": {"Ge": 9.23, "Hf": 6.15, "Nb": 8.0, "O": 69.23, "Ta": 7.38}, "how_its_cells_were_made": "The learned potential PET-MAD-S 1.6 cooled 6 melts of about 101 atoms (starting temperature 3300 to 3700 K) at 73 to 81 K/ps, with its pressure corrected to DFT's, to 45% of their starting temperature, and then to 300 K in a few ps. VASP, in r²SCAN+rVV10 without spin, then relaxed each glass's atoms and volume at 0 K. Springs kept the hot anions from pairing. So fast a quench leaves more disorder than a real glass has, and the composition may really crystallise or unmix.", "cell": "Number 4 of 6. One cell's values scatter about the glass's.", "atoms_in_the_cell": {"Ge": 9, "Hf": 6, "Nb": 8, "O": 70, "Ta": 8}, "structure": {"method": "A learned potential's quench, last relaxed in r²SCAN+rVV10 by our DFT code.", "cubic_cell_side_angstrom": 11.552, "positions_angstrom": {"Ge": [[10.66, 5.74, 2.48], [7.32, 1.91, 3.65], [6.72, 11.46, 5.86], [11.05, 2.92, 3.78], [6.95, 11.41, 1.4], [2.14, 1.37, 4.52], [5.24, 4.41, 0.57], [10.65, 8.01, 4.67], [0.4, 0.04, 6.66]], "Hf": [[6.6, 5.94, 9.39], [3.04, 1.98, 8.08], [0.08, 3.51, 7.2], [3.53, 6.78, 9.77], [2.21, 8.66, 6.28], [1.18, 2.74, 10.63]], "Nb": [[4.38, 10.52, 3.74], [10.07, 10.99, 3.02], [2.62, 5.48, 5.08], [5.05, 3.07, 5.66], [2.58, 10.35, 8.99], [4.61, 1.08, 11.02], [0.35, 6.2, 10.49], [9.1, 10.42, 8.13]], "O": [[3.15, 6.9, 6.11], [6.86, 4.26, 1.05], [1.12, 10.1, 7.29], [1.91, 3.3, 0.87], [1.02, 1.47, 7.43], [1.3, 2.6, 3.61], [8.02, 6.29, 8.0], [7.87, 0.61, 4.7], [4.23, 9.19, 2.38], [1.59, 6.48, 9.13], [10.36, 6.75, 9.58], [9.73, 9.26, 11.41], [0.03, 4.4, 10.56], [4.26, 4.59, 4.88], [0.69, 7.83, 5.35], [8.82, 2.72, 11.32], [4.49, 3.3, 7.56], [10.32, 2.83, 8.61], [1.98, 9.75, 0.75], [10.5, 7.4, 3.04], [6.69, 3.49, 6.45], [4.02, 8.15, 11.07], [2.08, 5.75, 3.3], [7.59, 1.56, 1.93], [10.28, 9.72, 4.41], [6.55, 9.73, 0.6], [4.64, 2.82, 0.1], [3.96, 10.59, 10.27], [1.72, 3.4, 8.73], [8.53, 10.72, 1.98], [5.82, 1.17, 6.64], [5.57, 10.35, 5.2], [3.11, 9.6, 4.88], [1.62, 4.39, 6.1], [9.2, 5.35, 1.59], [3.28, 0.48, 3.54], [0.44, 7.92, 11.48], [5.09, 1.49, 9.15], [6.42, 0.61, 11.4], [5.05, 6.67, 8.52], [10.25, 11.42, 6.95], [11.05, 4.75, 3.86], [3.22, 2.03, 5.79], [7.67, 10.49, 6.92], [10.36, 1.09, 3.61], [11.26, 1.49, 10.82], [9.56, 7.34, 5.82], [5.66, 2.27, 4.05], [11.3, 10.63, 1.68], [4.01, 0.05, 0.93], [9.67, 11.39, 9.67], [7.43, 7.15, 10.79], [3.23, 11.5, 7.77], [7.68, 9.65, 9.45], [0.87, 10.41, 9.99], [0.36, 5.73, 1.24], [1.0, 0.13, 5.01], [10.79, 5.33, 7.33], [9.94, 8.8, 8.03], [2.43, 5.87, 11.39], [2.71, 1.42, 10.1], [10.87, 2.77, 5.55], [6.8, 3.95, 9.27], [10.41, 3.0, 2.06], [4.12, 4.94, 1.79], [5.01, 5.47, 10.73], [2.97, 8.63, 8.37], [7.96, 1.48, 8.64], [8.21, 3.39, 3.49], [5.9, 11.29, 2.78]], "Ta": [[6.46, 2.48, 8.2], [2.23, 5.01, 1.48], [7.89, 8.91, 11.08], [3.78, 9.68, 0.6], [8.63, 3.53, 1.54], [9.73, 6.81, 7.68], [9.6, 1.77, 9.9], [0.09, 9.7, 11.55]]}}, "density": {"method": "The volume that VASP's r²SCAN+rVV10 gave after the learned potential's quench.", "known_error": "It was 4% from the measured density (root mean square) in 45 oxide glasses and dense films.", "g_per_cm3": 5.42}, "thermal_conductivity": {"method": "Calculated by the harmonic theory of Allen and Feldman, in r²SCAN+rVV10 without spin, by our plane-wave PAW DFT code. That relaxed the cell's atoms again at its volume, to 0.003 eV/Å, and found its force constants by perturbation theory, at 500 eV and Γ. They were interpolated to 4×4×4 wavevectors, with the long-ranged forces of the Born charges. A mode's diffusivity sums its couplings to the others by the heat flux, and we gave that sum's delta function a Gaussian's standard deviation of 1.1 meV, which is four spacings of the lower half of the modes. The modes have Bose–Einstein statistics, and the structure is frozen at every temperature. Anharmonicity, the long free paths of sound waves, any electrons' heat and a film's interfaces are left out.", "known_error": "It usually reads low, and it failed its check on films. For about 55 bulk oxide glasses at room temperature, it gave a median 0.8 of the measured value, and 0.65 to 1.1 for eight in ten. About a quarter of those were measured as diffusivities, which we multiplied by our own heat capacities. For 19 oxide and nitride films the median was 0.8 too, but that range was 0.5 to 1.6, and it predicted the changes between one laboratory's films no better than assuming none. In–Zn and In–Ga–Zn oxides read 0.45 to 0.75, and no oxide of Hf or Zr could be checked. Other temperatures are nearly unchecked, and the cold values can be much lower still, as Si₃N₄'s was at 100 K.", "cautions": ["Some of these results are doubtful; see the notes after them."], "at_300_k_w_per_m_k": 0.578, "along_x_y_and_z_at_300_k_w_per_m_k": [0.661, 0.536, 0.537], "by_temperature_w_per_m_k": {"100 K": 0.34, "150 K": 0.434, "200 K": 0.497, "250 K": 0.543, "300 K": 0.578, "400 K": 0.625, "500 K": 0.653, "600 K": 0.671}, "notes_on_the_results": {"cautions": ["In this cell, some interpolated modes away from Γ are imaginary, and are left out."]}}, "dielectric_response": {"method": "Perturbation theory in r²SCAN+rVV10 by our DFT code, on a shifted 2×2×2 mesh, with the ions' part from the harmonic modes at Γ. One soft mode can dominate that part in a cell.", "known_error": "These weren't themselves checked against measurements. In 356 oxide cells both constants were a median 2% above those of a method in VASP, whose static constant erred by about 25% against measured oxides. That one was 1.6 to 1.8 times too high for five of nine films with much La or Zr, and only 0.4 to 0.6 of the four highest measured constants, those of Nb₂O₅, SrTa₂O₆, LaLuO₃ and a bismuth borate.", "electronic_dielectric_constant": 3.58, "static_dielectric_constant": 11.1, "mean_born_charges_e": {"Ge": 3.84, "Hf": 5.03, "Nb": 5.52, "O": -2.21, "Ta": 5.71}}, "run_times": ["r²SCAN+rVV10 relaxation, perturbation theory with a field and Allen–Feldman sums in our DFT code (101 atoms): 776 s on 16 vCPUs (AMD EPYC)."]}